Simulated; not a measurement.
{"formula": "K2EuF5", "space_group": "Pnma", "property": "Mössbauer parameters", "of": {"nucleus": "151Eu"}, "method": {"name": "r²SCAN", "program": "dft", "known_error": "In our tests its isomer shifts missed 26 measured ones by 1.3 mm/s on average, of a range of 14."}, "notes": ["The parameters are for atoms at rest. Velocities are for the γ ray of 21.54 keV. The coupling is eQVzz, for the ground level's tabulated quadrupole moment Q of +903 mb (Stone, IAEA, INDC(NDS)-0833, 2021).", "The isomer shift is against EuF₃, from the density at the nucleus by a straight line that is fitted to the measured shifts of 26 sites. It spreads the shifts of Eu(II) about half as widely again as they are measured. For Eu(III) it has held only in oxides and a fluoride. Beside Cl and Br, r²SCAN left that ion partly divalent, and its shift 4 mm/s too low. We haven't compared this nucleus's calculated couplings with measured ones.", "Spin–orbit coupling is left out, which can move the gradients at and beside Eu. In our tests it moved some heavy elements' by next to nothing, and Bi's in Bi₂Se₃ by over half.", "The gradients are those of the magnetic state, whose order, uneven filling of the orbitals or slight distortion can give a site a gradient or an asymmetry that the structure's symmetry forbids.", "The line was fitted to shifts from −13.6 to +0.8 mm/s, so one outside that range may be further off.", "The remaining notes are on the crystal's structure and ground state.", "r²SCAN puts Eu's filled 4f levels too high, which narrows the gap of a compound of divalent Eu or closes it, and its volume can be 5% too small. It also binds trivalent Eu too weakly, by about 0.6 eV for each Eu atom beyond its usual error, in our test against measurement.", "Beside the open 4f shell of trivalent Ce, Eu or Yb, the gap in r²SCAN usually opens at the 4f levels, and was 4 to 8 times too narrow in our tests on five oxides.", "r²SCAN can choose the wrong magnetic order, or give one to a crystal that really has none."], "caution": "The crystal's structure or ground state is in some doubt; see the notes after the results.", "structure": {"cell": {"a": 10.778, "b": 7.416, "c": 6.568}, "sites": [["K", "8d", 0.1708, 0.0033, 0.0325], ["Eu", "4c", 0.0021, 0.25, 0.5622], ["F", "4c", 0.0103, 0.25, 0.9039], ["F", "4c", 0.1707, 0.25, 0.3644], ["F", "4c", 0.3031, 0.25, 0.8338], ["F", "8d", 0.0819, 0.5318, 0.6479]], "relaxed_in": "r²SCAN", "starting_structure": "a calculated one from the Materials Project"}, "values": {"sites": {"Eu": {"isomer_shift_mm_per_s": 2.0, "quadrupole_coupling_mm_per_s": null}}}, "ground_state": {"method": "r²SCAN", "program": "dft", "energy_above_hull_meV_per_atom": 0, "magnetic_order": "antiferromagnetic", "kind_of_order_is_decided_in_this_method": false}, "notes_on_the_results": {"notes": ["At Eu the calculation gives a quadrupole coupling eQVzz of +8.58 mm/s, from Vzz = +6.82 at 63° to its shortest bond (to F) and η = 0.95, with Vzz in 10²¹ V/m².", "No quadrupole coupling is given as a value, since the f shell isn't half full, and this calculation can't be relied on for which of its orbitals are filled.", "No hyperfine field is given, since in our tests at Eu and Gd its contact part was 3 to 8 times the whole measured field.", "The remaining notes are on the crystal's structure and ground state.", "Its Eu has a moment of about 6 μB, which marks it as trivalent, or nearly so. The real trivalent ion has no moment in its ground state, since its orbital moment, which is left out here, cancels its spin. r²SCAN also puts its one empty majority-spin 4f level at or just above the Fermi level, which closes any real gap or makes it far too narrow.", "The magnetic order is undecided, since the lowest states are too close to rank with confidence."]}, "run_times": {"this_property": ["r²SCAN single point with electric field gradients (32 atoms, 90 k-points, spin-polarised): 2.3 min on 16 vCPUs (Intel Xeon)."]}}